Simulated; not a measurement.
{"material": "amorphous Si₅₁Ca₂₂B₁₄Al₁₃ oxide", "nominal_atomic_percent": {"Al": 4.91, "B": 5.29, "Ca": 8.32, "O": 62.19, "Si": 19.28}, "how_its_cells_were_made": "The learned potential PET-MAD-S 1.6 cooled 6 melts of about 98 atoms (starting temperature 4000 to 4500 K) at 110 to 120 K/ps, with its pressure corrected to DFT's, to 45% of their starting temperature, and then to 300 K in a few ps. VASP, in r²SCAN+rVV10 without spin, then relaxed each glass's atoms and volume at 0 K. Springs kept the hot anions from pairing. So fast a quench leaves more disorder than a real glass has, and the composition may really crystallise or unmix.", "cells": 6, "density": {"method": "The volume that VASP's r²SCAN+rVV10 gave after the learned potential's quench.", "known_error": "It was 4% from the measured density (root mean square) in 45 oxide glasses and dense films.", "g_per_cm3": 2.46}, "thermal_conductivity": {"method": "Calculated by the harmonic theory of Allen and Feldman, in r²SCAN+rVV10 without spin, by our plane-wave PAW DFT code. That relaxed each cell's atoms again at its volume, to 0.003 eV/Å, and found its force constants by perturbation theory, at 500 eV and Γ. They were interpolated to 4×4×4 wavevectors, with the long-ranged forces of the Born charges. A mode's diffusivity sums its couplings to the others by the heat flux, and we gave that sum's delta function a Gaussian's standard deviation of 1.4 to 1.5 meV, which is four spacings of the lower half of the modes. The modes have Bose–Einstein statistics, and the structure is frozen at every temperature. Anharmonicity, the long free paths of sound waves, any electrons' heat and a film's interfaces are left out.", "known_error": "It usually reads low, and it failed its check on films. For about 55 bulk oxide glasses at room temperature, it gave a median 0.8 of the measured value, and 0.65 to 1.1 for eight in ten. About a quarter of those were measured as diffusivities, which we multiplied by our own heat capacities. For 19 oxide and nitride films the median was 0.8 too, but that range was 0.5 to 1.6, and it predicted the changes between one laboratory's films no better than assuming none. In–Zn and In–Ga–Zn oxides read 0.45 to 0.75, and no oxide of Hf or Zr could be checked. Other temperatures are nearly unchecked, and the cold values can be much lower still, as Si₃N₄'s was at 100 K.", "numerical_tests": "In tests on three to fourteen oxide cells each, other k-points, a higher cutoff or HSE06 moved the value at 300 K by under 2%. Twice the atoms moved Al₂O₃'s by 2%, and SiO₂'s by −1 ± 8%. VASP's force constants, with our own sum, agreed within 3% in two cells.", "cautions": ["Some of these results are doubtful; see the notes after them."], "at_300_k_w_per_m_k": 0.811, "its_standard_error_over_the_cells": 0.04, "by_cell_at_300_k_w_per_m_k": {"1": 0.919, "2": 0.781, "3": 0.913, "4": 0.804, "5": 0.671, "6": 0.777}, "thermal_diffusivity_at_300_k_mm2_per_s": 0.437, "by_temperature_w_per_m_k": {"100 K": 0.427, "150 K": 0.58, "200 K": 0.683, "250 K": 0.757, "300 K": 0.811, "400 K": 0.885, "500 K": 0.931, "600 K": 0.96}, "notes_on_the_results": {"cautions": ["In cell 2, some interpolated modes away from Γ are imaginary, and are left out."]}}, "minimum_thermal_conductivity": {"method": "Cahill and Pohl's formula, for comparison, with the speeds of sound from Voigt's averages of VASP's r²SCAN+rVV10 elastic constants. For those a learned potential proposed how the ions follow a strain.", "known_error": "For about 75 oxides and nitrides, the value at 300 K was a median 1.0 times the measured one, and 0.7 to 1.6 for eight in ten. Such cells' Young's moduli average about a fifth under the measured ones, so the speeds are probably a tenth low.", "longitudinal_and_transverse_speeds_km_per_s": [5.56, 3.23], "at_300_k_w_per_m_k": 1.0, "at_high_temperature_w_per_m_k": 1.2}, "thermodynamics": {"method": "Our harmonic sums over the same r²SCAN+rVV10 modes of our DFT code, at constant volume.", "known_error": "They weren't checked against measurements. They leave out anharmonicity, expansion, the glass transition and the configurational entropy.", "heat_capacity_j_per_g_k": {"100 K": 0.288, "150 K": 0.44, "200 K": 0.564, "250 K": 0.667, "300 K": 0.752, "400 K": 0.88, "500 K": 0.967, "600 K": 1.03}, "vibrational_entropy_at_300_k_j_per_k_and_mole_of_atoms": 15.4, "zero_point_energy_mev_per_atom": 98.2}, "vibrations": {"method": "Our sums over the same harmonic r²SCAN+rVV10 modes and Allen–Feldman diffusivities of our DFT code, with the cells pooled. A participation ratio is 1 where all atoms share a mode's energy equally.", "known_error": "They weren't checked against measurements. In four cells of various glasses, VASP's wavenumbers agreed within about 5 cm⁻¹ (root mean square). So small a cell describes the lowest band poorly, and overstates a localised mode's participation ratio.", "columns": ["per cent of the modes", "their mean diffusivity in mm²/s", "per cent of the conductivity at 300 K", "their mean participation ratio at Γ", "per cent of the infrared intensity at Γ, by the Born charges of every cell"], "by_wavenumber_per_cm": {"0 to 100": [6.7, 0.813, 19.7, 0.41, 0.5], "100 to 200": [13.9, 0.603, 29.6, 0.4, 1.8], "200 to 300": [13.3, 0.483, 21.2, 0.4, 3.5], "300 to 400": [12.0, 0.347, 12.3, 0.44, 4.7], "400 to 500": [10.8, 0.292, 8.1, 0.41, 8.8], "500 to 600": [6.3, 0.217, 3.0, 0.33, 4.2], "600 to 700": [6.2, 0.218, 2.4, 0.28, 4.5], "700 to 800": [6.4, 0.179, 1.6, 0.24, 5.8], "800 to 900": [3.8, 0.087, 0.4, 0.13, 7.0], "900 to 1000": [5.7, 0.125, 0.6, 0.13, 18.4], "1000 to 1100": [7.0, 0.197, 0.8, 0.18, 17.9], "1100 to 1200": [4.4, 0.203, 0.4, 0.12, 10.8], "1200 to 1300": [1.2, 0.132, 0.1, 0.07, 4.0], "1300 to 1400": [0.8, 0.042, 0.0, 0.03, 3.0], "1400 to 1500": [1.0, 0.074, 0.0, 0.04, 4.5], "1500 to 1600": [0.2, 0.107, 0.0, 0.03, 0.6]}}, "dielectric_response": {"method": "Perturbation theory in r²SCAN+rVV10 by our DFT code, on a shifted 2×2×2 mesh, with the ions' part from the harmonic modes at Γ. One soft mode can dominate that part in a cell, so these are medians over every cell.", "known_error": "These weren't themselves checked against measurements. In 356 oxide cells both constants were a median 2% above those of a method in VASP, whose static constant erred by about 25% against measured oxides. That one was 1.6 to 1.8 times too high for five of nine films with much La or Zr, and only 0.4 to 0.6 of the four highest measured constants, those of Nb₂O₅, SrTa₂O₆, LaLuO₃ and a bismuth borate.", "electronic_dielectric_constant": 2.38, "static_dielectric_constant": 6.09, "mean_born_charges_e": {"Al": 2.66, "B": 2.14, "Ca": 2.33, "O": -1.67, "Si": 3.14}}, "run_times": ["r²SCAN+rVV10 relaxation, perturbation theory with a field and Allen–Feldman sums in our DFT code, 6 runs (98 to 100 atoms): 390 to 501 s each on 16 vCPUs (AMD EPYC)."]}